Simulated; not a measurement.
{"formula": "LiNb3O8", "space_group": "Cmcm", "property": "point defect", "of": {"defect": "Ni on Li's site"}, "method": {"name": "r²SCAN supercell at one k-point, searched from several starting structures in PBEsol, corrected for its size, and set against HSE06's band edges", "program": "VASP 6.6.1, with our DFT code for the band edges and the permittivity, and pydefect 0.10.1 for the correction", "known_error": "Twenty-nine levels of Ti to Cu, nearly all in tetrahedral semiconductors, were 0.2 eV from measured ones on average, but both in gaps of over 3.5 eV were 0.8 too high; formation energies were 0.5 eV off for Schottky and Frenkel pairs, nearly all in halides, and a like calculation of neutral oxygen vacancies was 0.8 eV off."}, "notes": ["Charges from +3 to −1 were calculated, in a supercell of 72 atoms whose images lie 9.6 Å apart. There, at one mean-value k-point, away from Γ, VASP relaxed 30 defect structures with PBEsol, and then, with r²SCAN, the best at each charge that the defect held. A relaxation stops, often at its first step in the second functional, once it is predicted to gain under 4 meV more in the first or 8 meV in the second, and that gain is counted. One that runs out of steps may have up to 50 meV left. The size correction (after Kumagai and Oba) uses a static permittivity of 7 to 22 by axis.", "The remaining notes are on the crystal's structure and ground state.", "In a wide-gap oxide of Ti, V, Nb, Ta, Mo or W, the gap in r²SCAN is typically 0 to 15% below the measured edge of absorption, by our tests."], "caution": "Some of these results are doubtful; see the notes after them.", "values": {"host_band_gap_eV": 4.15, "stable_charges": [3, 2, 1, 0], "further_charges_may_be_stable": true, "transition_levels": [{"charges": "+3/+2", "above_valence_band_eV": 0.67, "below_conduction_band_eV": 3.48}, {"charges": "+2/+1", "above_valence_band_eV": 1.26, "below_conduction_band_eV": 2.89}, {"charges": "+1/0", "above_valence_band_eV": 3.32, "below_conduction_band_eV": 0.83}], "formation_energy_with_fermi_level_at_valence_band_top_eV": {"+3": -4.34, "+2": -3.68, "+1": -2.42, "0": 0.9, "-1": 5.74}, "formation_energy_with_fermi_level_in_mid_gap_eV": -0.34, "growth_for_these_energies": {"favours_the_defect": "most", "chemical_potentials_from_elements_at_0_K_eV": {"Ni": 0.0, "Li": -2.5}, "in_equilibrium_with": ["the phases into which the crystal would decompose, in its place", "elemental Ni", "solid LiNbO₃ from the Materials Project", "solid NiNb₂O₆ from the Materials Project"]}, "unpaired_electrons": {"+3": 2, "+2": null, "+1": 2, "0": 1}, "capture_of_a_carrier": {"charge_before": 2, "captures": "electron", "zero_phonon_line_eV": 2.89, "relaxation_energy_eV": 1.45, "mean_phonon_energy_meV": 71, "huang_rhys_factor": null, "classical_barrier_to_nonradiative_capture_eV": 0.36, "emission_peak_if_radiative_eV": 1.44, "emission_width_at_300_K_eV": 0.8}}, "structure": {"cell": {"a": 3.804, "b": 20.675, "c": 8.832}, "sites": [["Li", "4c", 0, 0.0139, 0.25], ["Nb", "4c", 0, 0.2596, 0.25], ["Nb", "8f", 0, 0.1274, 0.5562], ["O", "4c", 0, 0.788, 0.25], ["O", "4c", 0, 0.9208, 0.25], ["O", "8f", 0, 0.0645, 0.0746], ["O", "8f", 0, 0.2039, 0.0919], ["O", "8f", 0, 0.3469, 0.0909]], "relaxed_in": "r²SCAN", "starting_structure": "a guess, made by putting other elements into another crystal's structure, and relaxing or resizing it with learned potentials"}, "ground_state": {"method": "r²SCAN", "program": "our DFT code", "energy_above_hull_meV_per_atom": 36, "magnetic_order": "none"}, "notes_on_the_results": {"notes": ["Aligned by the mean electrostatic potential, HSE06's valence-band top lies 0.70 eV below r²SCAN's, and its conduction-band bottom 0.36 eV above r²SCAN's, whose gap is 3.09 eV with the supercell's settings. Unless it is said below, a deep level stays put while those edges move, so its depth changes by that edge's shift.", "At a charge of +1, with two unpaired electrons and 85% of the atoms' spin on one Ni, it has 3 O at 1.82 Å, where Li had 3 O at 1.87 to 1.92 Å, and lies 0.3 Å off the site. At a charge of 0, with one unpaired electron and 87% of the atoms' spin on one Ni, it has 3 O at 1.82 to 1.85 Å, where Li had 3 O at 1.87 to 1.92 Å. At a charge of +2, with one unpaired electron and 70% of the atoms' spin on one Ni, it has 4 O at 1.74 to 1.95 Å, where Li had 3 O at 1.87 to 1.92 Å, and lies 0.5 Å off the site, and one O atom has moved 0.8 Å towards the defect's site. At a charge of +3, with two unpaired electrons and 59% of the atoms' spin on one Ni and one O, it has 4 O at 1.75 to 1.93 Å, where Li had 3 O at 1.87 to 1.92 Å, and lies 0.5 Å off the site, and one O atom has moved 0.8 Å towards the defect's site.", "At a charge of −1 it or the atoms near it can rearrange, but the best such structure that was found misses being stable by 0.69 eV where it comes nearest: it has 2 O at 1.74 Å, where Li had 3 O at 1.87 to 1.92 Å (of which 1 O is now 2.34 Å away), and lies 0.6 Å off the site.", "These energies put the crystal 22 meV per atom above its competing phases of other formulas, which is within the functional's error, so it is taken as level with them, which narrows the chemical potentials' range or fixes them.", "At a charge of +2 the defect can capture an electron from the conduction-band bottom, which frees 2.89 eV. The atoms then move, by 8.0 amu^½ Å in mass-weighted distance, and give 1.45 eV to phonons, so the emission peaks at 1.44 eV. Of that relaxation, 0.26 eV is the correction for the cell's size, mostly for the ions' polarisation beyond it. The motion and its forces are only those within the cell. By the forces that set off that motion, the phonons' mean energy is 71 meV, and so the Huang–Rhys factor is 21. That makes the band 0.75 eV wide at half its height in the cold, and 0.80 eV at 300 K. The two states' parabolas cross 0.36 eV up, which is the classical barrier to capture without light. Any error in HSE06's gap passes into these energies. Stiff modes rule the phonons' mean energy, and far softer ones the atoms' motion, so that Huang–Rhys factor can't be trusted. This isn't the light of a transition within Ni's own d or f shells, which wasn't calculated. In our tests in GaN, this method's emission peaks were 0.15 to 0.9 eV too low.", "Where Ni has a partly filled d or f shell, its levels are less sure, since r²SCAN misplaces such a shell. The spin isn't settled, since with three unpaired electrons the charge of +2 lies only about 0.13 eV higher than with one. At a charge of −1 a state with two unpaired electrons lay lowest in PBEsol, but had some of its charge in a band. So the one that was kept, with no unpaired electrons, may be an excited state, and that charge more stable than it seems.", "O₂ is taken as no richer than at 1000 K and 1 bar, and all else is at 0 K. With the Fermi level less than 2.42 eV above the valence-band top its energy is below zero, so it would form until it had pushed the Fermi level back.", "The level (+3/+2) lies inside r²SCAN's own valence band, and would leave the gap if it moved with that edge to HSE06's. By this method, the last hole at a charge of +3 is bound hardly more deeply, if at all, than one that traps itself in the perfect crystal, which gains 0.77 eV with its self-interaction avoided. So it may belong or pass to the host, and that charge may not be stable. No charge more positive than +3 was calculated, though it may reach one, so a level may be missing, and the formation energy too high. Only the nearest neighbours are listed, so longer bonds may be left out. In such a compound of Nb, HSE06's gap may be too wide as well as too narrow, and the levels' depths err with it. The edges' error also passes into the formation energies of charged states, and of those with a shallow or localised carrier.", "The remaining notes are on the crystal's structure and ground state.", "The crystal lies 36 meV per atom above another structure of this formula, a measured one (COD 9015591) in space group P2_1/c."]}, "run_times": {"this_property": ["Our DFT code, r²SCAN single point (24 atoms, 36 k-points): 11 s on 4 vCPUs (AMD EPYC).", "Our DFT code, HSE06 single point with band energies (24 atoms, 36 k-points, bands at 1 k-point): 84 s on 16 vCPUs (AMD EPYC).", "Our DFT code, r²SCAN single point with band energies (24 atoms, 80 k-points, bands at 4 k-points): 22 s on 4 vCPUs (AMD EPYC).", "Our DFT code, r²SCAN DFPT Γ-point phonons, permittivity and Born charges with their ground state (24 atoms, 36 k-points, further k-points of its own for the field's response): 49 s on 16 vCPUs (AMD EPYC).", "pydefect, finite-size charge corrections, 34 runs: 2 to 3 s each on 4 vCPUs (Intel Xeon), summing to 74 s.", "Its runs, timed or not, include those on the perfect crystal, and any on an element, but not those behind its hull of competing phases."]}}